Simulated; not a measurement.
{"series": "Mo(cyclo[CCHCHCHCH])(CO)2(NO)* → Mo(CO)2(NO)* + cyclo[CCHCHCHCH]*, on the clean faces of conductors", "what_changes": "the face", "about": "These values are gathered from the members' own records, and the series may have further members that aren't given here. A pair of members is compared in the methods that have both. The methods disagree on it if two put it in opposite orders, each by more than any stated margin, and it's otherwise too close to tell if one is within that margin. Signs are counted likewise. A percentage is null where the mean size is within the margin. Agreement between methods doesn't show that they're right.", "quantities": [{"quantity": "the reaction's energy, in eV", "methods_and_checks": ["Plane-wave PAW DFT. rev-vdW-DF2 made the structures and vibrations, from starts that learned potentials proposed, and r²SCAN+rVV10, optB88-vdW and RPBE are single points on those structures. optB88-vdW is close kin to rev-vdW-DF2, so their agreement shows little, and RPBE has no dispersion, so it binds large fragments too weakly. A star marks what is adsorbed. Each fragment is alone in its cell on a clean face, where a film that grows is crowded and rough. Energies are electronic, with no zero-point energy unless they say so. Against 9 binding energies of H, O and small molecules on Ru, Rh and Ir, derived from measurements, the mean absolute error was 0.33 eV (29% of the mean size) in rev-vdW-DF2, 0.49 (43%) in r²SCAN+rVV10, 0.33 (29%) in optB88-vdW and 0.29 (25%) in RPBE. In rev-vdW-DF2, all of them were too strong. RPBE's error is mostly that of NH₃ and two alkanes, which it binds too weakly or not at all. In rev-vdW-DF2, 7 differences between them of over 0.2 eV (0.61 on average) were 25% off, and 100% had the right sign. So rev-vdW-DF2 missed our pass mark (0.2 eV and 25%, with differences under 50% off and 85% right in sign). Trends between faces are barely tested. No measured case had a halogen, a precursor or a large ligand, or was on Mo or a compound. In all 26 whole reactions that were checked against tabulated enthalpies (of metal halides, carbonyls and RuO₄), all four methods put the way from the gaseous precursor to the film too far uphill, by a mean 1.6 to 1.9 eV a molecule (47% to 57% of the mean size). Their spread doesn't show this error, and how it's shared among the steps is unknown."], "members": [{"member": "Mo(110)", "note": "Mo(cyclo[CCHCHCHCH])(CO)2(NO)* has a ligand that touches its Mo only by another atom than the usual N, which is 3.19 Å away. Mo(cyclo[CCHCHCHCH])(CO)2(NO)* has a ring that lies on the slab, and holds its Mo by only one carbon, so it's well on the way to splitting.", "rev-vdW-DF2": 0.13, "r²SCAN+rVV10": 0.07, "optB88-vdW": 0.12, "RPBE": -0.18}, {"member": "Mo(111)", "rev-vdW-DF2": -0.53, "r²SCAN+rVV10": -0.75, "optB88-vdW": -0.52, "RPBE": -0.56}, {"member": "Mo(321)", "note": "Mo(cyclo[CCHCHCHCH])(CO)2(NO)* has a ring that lies on the slab, and holds its Mo by only one carbon, so it's well on the way to splitting.", "rev-vdW-DF2": -0.48, "r²SCAN+rVV10": -0.59, "optB88-vdW": -0.53, "RPBE": -0.73}], "agreement": {"margin": 0.05, "all methods but RPBE": {"on_each_member's_sign": {"agree": 3, "disagree": 0}, "on_each_pair's_order": {"agree": 2, "disagree": 0, "too_close_to_tell": 1}}, "all methods": {"on_each_member's_sign": {"agree": 2, "disagree": 1}, "on_each_pair's_order": {"agree": 2, "disagree": 1}}, "r²SCAN+rVV10 against rev-vdW-DF2": {"on_each_member's_sign": {"agree": 3, "disagree": 0}, "on_each_pair's_order": {"agree": 2, "disagree": 0, "too_close_to_tell": 1}, "mean_difference": -0.13, "mean_absolute_difference_as_percent_of_the_mean_size": 34.2, "mean_absolute_difference_in_changes_between_members_as_percent_of_their_mean_size": 24.2}, "optB88-vdW against rev-vdW-DF2": {"on_each_member's_sign": {"agree": 3, "disagree": 0}, "on_each_pair's_order": {"agree": 2, "disagree": 0, "too_close_to_tell": 1}, "mean_difference": -0.0167, "mean_absolute_difference_as_percent_of_the_mean_size": 6.1, "mean_absolute_difference_in_changes_between_members_as_percent_of_their_mean_size": 9.1}, "RPBE against rev-vdW-DF2": {"on_each_member's_sign": {"agree": 2, "disagree": 1}, "on_each_pair's_order": {"agree": 2, "disagree": 0, "too_close_to_tell": 1}, "mean_difference": -0.197, "mean_absolute_difference_as_percent_of_the_mean_size": 51.8, "mean_absolute_difference_in_changes_between_members_as_percent_of_their_mean_size": 42.4}}}, {"quantity": "the barrier, as the rise from the reactants to the highest of them, the top and the products, in eV", "methods_and_checks": ["Plane-wave PAW DFT. rev-vdW-DF2 made the structures and vibrations, from starts that learned potentials proposed, and r²SCAN+rVV10, optB88-vdW and RPBE are single points on those structures. optB88-vdW is close kin to rev-vdW-DF2, so their agreement shows little, and RPBE has no dispersion, so it binds large fragments too weakly. A star marks what is adsorbed. Each fragment is alone in its cell on a clean face, where a film that grows is crowded and rough. Energies are electronic, with no zero-point energy unless they say so. Against 15 barriers of small molecules on Ru, Rh, Ir and NiAl, derived from measurements (three are those of functionals that match molecular beams, one of them RPBE), the mean absolute error was 0.41 eV (46% of the mean size) in rev-vdW-DF2, 0.50 (55%) in r²SCAN+rVV10, 0.35 (39%) in optB88-vdW and 0.16 (18%) in RPBE. On average rev-vdW-DF2 put the 7 from the gas 0.56 eV (77%) too low, the 5 splittings on the surface 0.29 eV (31%) too low and the 3 recombinations 0.28 eV (22%) too high. In rev-vdW-DF2, 29 differences between them of over 0.2 eV (0.87 on average) were 58% off, and 86% had the right sign. So rev-vdW-DF2 missed our pass mark (0.2 eV and 25%, with differences under 50% off and 85% right in sign). RPBE met it. Trends between faces are barely tested. No measured case had a halogen, a precursor or a large ligand, or was on Mo or a silicide. In all 26 whole reactions that were checked against tabulated enthalpies (of metal halides, carbonyls and RuO₄), all four methods put the way from the gaseous precursor to the film too far uphill, by a mean 1.6 to 1.9 eV a molecule (47% to 57% of the mean size). Their spread doesn't show this error, and how it's shared among the steps is unknown."], "members": [{"member": "Mo(110)", "note": "Mo(cyclo[CCHCHCHCH])(CO)2(NO)* has a ligand that touches its Mo only by another atom than the usual N, which is 3.19 Å away. Mo(cyclo[CCHCHCHCH])(CO)2(NO)* has a ring that lies on the slab, and holds its Mo by only one carbon, so it's well on the way to splitting. ", "rev-vdW-DF2": 1.35, "r²SCAN+rVV10": 1.42, "optB88-vdW": 1.25, "RPBE": 1.12}, {"member": "Mo(111)", "note": "In DFT a rough band between a minimum of the reactants and one of the products showed no saddle above both, so the top is the highest minimum on it. ", "rev-vdW-DF2": 0.46, "r²SCAN+rVV10": 0.39, "optB88-vdW": 0.42, "RPBE": 0.39}, {"member": "Mo(321)", "note": "Mo(cyclo[CCHCHCHCH])(CO)2(NO)* has a ring that lies on the slab, and holds its Mo by only one carbon, so it's well on the way to splitting.", "rev-vdW-DF2": 1.28, "r²SCAN+rVV10": 1.37, "optB88-vdW": 1.23, "RPBE": 1.1}], "agreement": {"margin": 0.05, "all methods but RPBE": {"on_each_member's_sign": {"agree": 3, "disagree": 0}, "on_each_pair's_order": {"agree": 2, "disagree": 0, "too_close_to_tell": 1}}, "all methods": {"on_each_member's_sign": {"agree": 3, "disagree": 0}, "on_each_pair's_order": {"agree": 2, "disagree": 0, "too_close_to_tell": 1}}, "r²SCAN+rVV10 against rev-vdW-DF2": {"on_each_member's_sign": {"agree": 3, "disagree": 0}, "on_each_pair's_order": {"agree": 2, "disagree": 0, "too_close_to_tell": 1}, "mean_difference": 0.03, "mean_absolute_difference_as_percent_of_the_mean_size": 7.4, "mean_absolute_difference_in_changes_between_members_as_percent_of_their_mean_size": 18.0}, "optB88-vdW against rev-vdW-DF2": {"on_each_member's_sign": {"agree": 3, "disagree": 0}, "on_each_pair's_order": {"agree": 2, "disagree": 0, "too_close_to_tell": 1}, "mean_difference": -0.0633, "mean_absolute_difference_as_percent_of_the_mean_size": 6.1, "mean_absolute_difference_in_changes_between_members_as_percent_of_their_mean_size": 6.7}, "RPBE against rev-vdW-DF2": {"on_each_member's_sign": {"agree": 3, "disagree": 0}, "on_each_pair's_order": {"agree": 2, "disagree": 0, "too_close_to_tell": 1}, "mean_difference": -0.16, "mean_absolute_difference_as_percent_of_the_mean_size": 15.5, "mean_absolute_difference_in_changes_between_members_as_percent_of_their_mean_size": 18.0}}}]}